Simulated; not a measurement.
{"formula": "WMoB2", "space_group": "I-4m2", "property": "orbital make-up of the electronic states", "method": {"name": "r²SCAN, with Löwdin's projections of the states", "program": "our DFT code", "known_error": "In our tests on 61 crystals, our DFT code and VASP agreed within 0.05 eV on a centre and 1 point on a share nine times in ten, but another choice of orbitals often changes a share by 10 to 60% of itself, and typically moves a centre by 0.1 eV, or by 0.3 for an early metal's d and 0.7 for a metal's p."}, "notes": ["Our DFT code projects the states on free atoms' orbitals, made orthogonal by Löwdin's method, and our own script averages over energy, so counts and shares are approximate.", "A shell's centre is the mean energy of the middle 80% of its filled states, over all its element's atoms, and its marks are the means around their 10% and 90% points. Its count includes its share of the bonds, so a formally empty shell has one too.", "Energies are from the Fermi level, and states are counted down to −17 eV. A shell may have gaps between its marks, so its centre is a mean and needn't be a level. Weight in a distant band can pull a mark far out, and the centre too.", "Densities of states are of both spins, and are converged to about 5%, except beside narrow peaks and in dips. Those at the Fermi level are averaged over about 0.1 eV, so beside a steep edge they take in its tail.", "The rest of the states lies in shells that aren't named, such as most elements' outer s, or in no orbital, as between the atoms. Most metals' empty p shells aren't projected on, so their neighbours' counts and shares take in part of that weight.", "These states are calculated without spin–orbit coupling, which would split W 5d."], "values": {"filled_shells": {"W 5d": {"electrons_per_atom": 4.9, "centre_eV": -4.34, "lower_mark_eV": -8.6, "upper_mark_eV": -1.0}, "Mo 4d": {"electrons_per_atom": 5.2, "centre_eV": -3.89, "lower_mark_eV": -7.9, "upper_mark_eV": -0.9}, "B 2p": {"electrons_per_atom": 2.5, "centre_eV": -5.85, "lower_mark_eV": -10.1, "upper_mark_eV": -3.0}}, "states_at_the_fermi_level_per_eV_per_atom": 0.31, "mean_states_per_eV_per_atom_in_ranges_from_the_fermi_level": {"−1.5 to 0 eV": 0.31, "−0.3 to 0 eV": 0.3, "0 to 0.3 eV": 0.31, "0 to 1.5 eV": 0.49}, "shares_at_the_fermi_level_percent": {"Mo 4d": 50, "W 5d": 34, "B 2p": 13, "the rest": 3}, "states_at_the_fermi_level_per_eV_per_atom_of_its_element": {"W 5d": 0.42, "Mo 4d": 0.61, "B 2p": 0.077}}, "structure": {"cell": {"a": 3.122, "c": 16.936}, "sites": [["W", "4e", 0, 0, 0.1975], ["Mo", "4f", 0, 0.5, 0.0539], ["B", "4e", 0, 0, 0.3442], ["B", "4f", 0, 0.5, 0.5943]], "relaxed_in": "r²SCAN", "starting_structure": "a calculated one from the Open Quantum Materials Database"}, "ground_state": {"method": "r²SCAN", "program": "our DFT code", "energy_above_hull_meV_per_atom": 0, "magnetic_order": "none"}, "notes_on_the_results": {"notes": ["Within 1.5 eV of the Fermi level the density of states, per eV and atom and averaged over about 0.1 eV, is highest (0.69) at +1.00 eV. Within 1.5 eV of the Fermi level it is lowest (0.29) at −0.55 eV."]}, "run_times": {"this_property": ["Our DFT code, r²SCAN single point with density of states (8 atoms, 12×12×12 k-mesh, 21×21×21 k-mesh for the density of states): 26 s on 16 vCPUs (AMD EPYC)."]}}